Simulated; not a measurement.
{"formula": "RhPt9Zn2", "space_group": "P4/mmm", "property": "electric field gradients and quadrupole couplings", "method": {"name": "r²SCAN", "program": "dft", "known_error": "These runs use the DFT code's usual PAW data, as the ground state did."}, "notes": ["The gradients are for atoms at rest. Vzz is the tensor's principal value of largest size. A coupling is the size of eQVzz/h, for the isotope's tabulated quadrupole moment Q (Stone, IAEA, INDC(NDS)-0833, 2021). A site's number counts its element's sites in the structure's order.", "Spin–orbit coupling is left out, which can move the gradients at and beside Pt. In our tests it moved some heavy elements' by next to nothing, and Bi's in Bi₂Se₃ by over half.", "The gradients are those of the magnetic state, whose order, uneven filling of the orbitals or slight distortion can give a site a gradient or an asymmetry that the structure's symmetry forbids. Where it makes a site's atoms differ, the largest is given. An NQR line leaves out the hyperfine field of that order, which would split it.", "The remaining notes are on the crystal's structure and ground state.", "The magnetic orders were compared without spin–orbit coupling, which is strong on Rh, and can change which is lowest.", "r²SCAN can give a metal moments that are too large, or that the real one lacks, and can choose the wrong order."], "caution": "Some of these results are doubtful; see the notes after them.", "structure": {"cell": {"a": 3.909, "c": 11.656}, "sites": [["Rh", "1a", 0, 0, 0], ["Pt", "1c", 0.5, 0.5, 0], ["Pt", "2e", 0, 0.5, 0.5], ["Pt", "2h", 0.5, 0.5, 0.3344], ["Pt", "4i", 0, 0.5, 0.168], ["Zn", "2g", 0, 0, 0.3352]], "relaxed_in": "r²SCAN", "starting_structure": "a calculated one from the Alexandria database"}, "values": {"sites": {"Rh": {"Vzz_1e21_V_per_m2": 2.38, "asymmetry": 0.0}, "Pt1": {"Vzz_1e21_V_per_m2": -0.4, "asymmetry": 0.0, "Vzz_axis": "along c"}, "Pt2": {"Vzz_1e21_V_per_m2": -9.1, "asymmetry": 0.21, "Vzz_axis": "at right angles to c"}, "Pt3": {"Vzz_1e21_V_per_m2": -7.29, "asymmetry": 0.0, "Vzz_axis": "along c"}, "Pt4": {"Vzz_1e21_V_per_m2": -4.13, "asymmetry": 0.44, "Vzz_axis": "at right angles to c"}, "Zn": {"Vzz_1e21_V_per_m2": -0.19, "asymmetry": 0.0, "isotope": "67Zn", "quadrupole_coupling_size_MHz": 0.56, "highest_NQR_line_MHz": 0.168}}}, "ground_state": {"method": "r²SCAN", "program": "dft", "energy_above_hull_meV_per_atom": 0, "magnetic_order": "antiferromagnetic", "kind_of_order_is_decided_in_this_method": false}, "notes_on_the_results": {"notes": ["By Löwdin's projections in the DFT code, Pt2's d orbitals hold 9.06 electrons, and dxy + dx²−y² − (dxz + dyz)/2 − dz² is +0.12, with z along the axis of Vzz; Pt3's d orbitals hold 9.05 electrons, and dxy + dx²−y² − (dxz + dyz)/2 − dz² is +0.12, with z along the axis of Vzz; Pt4's d orbitals hold 9.00 electrons, and dxy + dx²−y² − (dxz + dyz)/2 − dz² is +0.06, with z along the axis of Vzz. These counts move charge from anions to cations, so they compare only between sites with like neighbours, and to about 0.03 electron. A positive imbalance makes Vzz more positive, but uneven p orbitals, which aren't counted, often outweigh it.", "The gradient at Pt1, Pt2, Pt3 and Pt4 is what is left of large parts that cancel.", "At Rh and Zn, a coarser mesh of k-points may change the gradient by up to a quarter, or by 0.04 × 10²¹ V/m² where it is small.", "We haven't compared a gradient at Pt1, Pt2, Pt3 and Pt4 with measurement, so the known error doesn't cover it.", "The remaining notes are on the crystal's structure and ground state.", "The magnetic order is undecided, since the lowest states are too close to rank with confidence."]}, "run_times": {"this_property": ["r²SCAN single point with electric field gradients (24 atoms, 512 k-points, spin-polarised): 1.7 min on 16 vCPUs (Intel Xeon).", "r²SCAN single point with electric field gradients on a coarser k-mesh as a check (24 atoms, 324 k-points, spin-polarised): 2.1 min on 16 vCPUs (Intel Xeon).", "r²SCAN single point (24 atoms, 324 k-points, spin-polarised): 67 s on 16 vCPUs (AMD EPYC).", "Together these used 79 vCPU-minutes."]}}